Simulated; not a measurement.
{"property": "migration barrier of a dopant or an impurity", "host": "Al", "host_structure": "fcc", "guest": "In", "defect": "In on a site of Al, paired with a vacancy of Al", "definition": "The highest point of the lowest path that was found on which the guest can travel without end in at least one direction, counted from the defect's lowest form (a form is a relaxed local minimum). As for diffusion in equilibrium, the path needn't pass through that form, though a guest that starts there has to get out of it first. Only paths on which the vacancy stays within 4.0 Å of the guest's site count, so the path has any way that the vacancy needs round the guest as well as their exchange. It leaves out the energy to form the vacancy.", "method": "Plane-wave PAW DFT in our DFT code, on the host's r²SCAN lattice, with the supercell fixed and all atoms free. Forms were relaxed from many starts and joined by climbing-image elastic bands, in r²SCAN at 420 eV, in 108 sites with 3×3×3 k-points. In all it took 7 relaxations and 9 bands in r²SCAN. r²SCAN's barrier is from single points on the deciding structures, at 520 eV with 6×6×6 k-points. It has no spin polarisation. There is no zero-point, thermal, spin–orbit or added dispersion term.", "known_errors": "r²SCAN missed 10 measured activation energies of solutes in Cu and Al by 0.23 eV on average (at worst 0.56 too low). No other host was checked. The search can miss a lower form or path. A second one, with other random starts and twice the effort, moved 3 of 97 barriers by over 0.1 eV. VASP, on the same structures, came within 0.02 eV of 18 r²SCAN barriers of closed-shell defects in hosts with a gap, on average, and 0.11 at worst.", "migration_barrier_eV": {"r2SCAN": 0.87}, "r2SCAN_barrier_is_for_travel": "in all three dimensions", "highest_hop_in_which_the_guest_moves": {"top_over_the_lowest_form_eV": {"r2SCAN": 0.4}, "top_over_its_own_lower_end_in_r2SCAN_as_relaxed_eV": 0.41}, "diffusion_by_thermal_vacancies": {"about": "The activation energy is the formation energy, less the binding (positive if they attract), plus the migration barrier, all in r²SCAN.", "r2SCAN_vacancy_formation_eV": 0.79, "r2SCAN_binding_of_the_lowest_pair_eV": 0.26, "r2SCAN_activation_energy_eV": 1.4}, "directions": {"about": "These are r²SCAN's as relaxed, and those by extent count from form A. Directions and planes are in the conventional cell, and stand for their equivalents, which together may span more dimensions than one path does. All but the lowest had a lighter search, and so are upper bounds.", "r2SCAN_barriers_by_extent_of_travel_eV": {"in all three dimensions": 0.88}}, "path": {"about": "Structures and energies here are r²SCAN's as relaxed, before the final single points, and energies count from form A. A letter stands for all of a form's copies by symmetry, and a hop may be taken either way. Up to five of the lowest forms are listed, with those on the path. Other atoms than those named may lie well off their sites.", "forms": {"A": {"r2SCAN_energy_eV": 0.0, "is": "In on a site of Al, with a site of Al empty 2.8 Å from its own. Nearest to the guest are 11 Al at 2.82 to 3.04 Å."}, "B": {"r2SCAN_energy_eV": 0.29, "is": "In on a site of Al, with a site of Al empty 4.0 Å from its own. Nearest to the guest are 12 Al at 2.90 Å."}}, "hops": [{"hop": 1, "between": ["A", "B"], "largest_moves": "Al by 2.8 Å", "r2SCAN_energies_along_it_eV": [0.0, 0.13, 0.51, 0.81, 0.88, 0.71, 0.43, 0.29], "is_the_highest": true}, {"hop": 2, "between": ["A", "A"], "largest_moves": "In by 2.4 Å", "r2SCAN_energies_along_it_eV": [0.0, 0.1, 0.33, 0.41, 0.32, 0.11, 0.0]}], "a_sequence_of_hops_that_repeats": [1, 1, 2], "at_the_highest_saddle": "Nearest to the guest are 12 Al at 2.84 to 3.05 Å."}, "r2SCAN_as_relaxed_by_sites_in_the_supercell_eV": {"108": 0.89}, "structures": {"about": "The cells are the host's r²SCAN ones. The atoms are those within 4.5 Å of the guest, in Å from it, as r²SCAN relaxed them. The saddle needn't lie beside the lowest form.", "space_group": "Fm-3m (225)", "conventional_cell_ang": [[3.992, 0.0, 0.0], [0.0, 3.992, 0.0], [0.0, 0.0, 3.992]], "supercell_ang": [[0.0, 0.0, 11.975], [11.975, 0.0, 0.0], [0.0, 11.975, 0.0]], "lowest_form": ["In 0.00 0.00 0.00", "Al -0.15 1.91 2.07", "Al 1.92 -0.15 -2.07", "Al -0.15 1.92 -2.07", "Al 1.92 -0.15 2.07", "Al -2.19 1.90 0.00", "Al 1.90 -2.19 0.00", "Al -2.17 -0.14 -2.03", "Al -2.17 -0.14 2.03", "Al -0.14 -2.17 -2.03", "Al -0.14 -2.17 2.03", "Al -2.15 -2.15 0.00", "Al -0.13 3.82 0.00", "Al 3.82 -0.13 0.00", "Al -0.15 -0.15 -4.00", "Al -0.15 -0.15 4.00", "Al -4.13 -0.14 0.00", "Al -0.14 -4.13 0.00"], "highest_saddle": ["In 0.00 0.00 0.00", "Al 1.94 -0.11 2.07", "Al 1.94 -0.11 -2.07", "Al -2.09 1.99 0.00", "Al 1.93 -2.16 0.00", "Al -0.15 1.94 2.16", "Al -0.15 1.94 -2.16", "Al -0.12 -2.14 -2.03", "Al -0.12 -2.14 2.03", "Al -2.15 -0.10 2.03", "Al -2.15 -0.10 -2.03", "Al -2.13 -2.12 0.00", "Al 1.02 2.87 0.00", "Al 3.84 -0.09 0.00", "Al -0.12 -0.12 4.01", "Al -0.13 -0.12 -4.01", "Al -4.09 -0.09 0.00", "Al -0.12 -4.11 0.00"]}, "warnings_in_any_run_including_those_set_aside": {"cutoff_below_recommended": "The cutoff of 420 eV is below the recommended 500 eV."}, "run_times": ["a stretch of the search, which is many r²SCAN relaxations and elastic bands, in our DFT code (107 atoms): 4,215 s on 16 vCPUs (AMD EPYC).", "r²SCAN single point, at the higher cutoff and on the finer mesh, in our DFT code, 5 runs (107 atoms): 337 to 362 s each on 16 vCPUs (AMD EPYC).", "r²SCAN relaxation and single point of a cell without the pair, in our DFT code, 3 runs (107 to 108 atoms): 451 to 530 s each on 16 vCPUs (AMD EPYC)."]}